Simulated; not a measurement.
{"formula": "CrFe2PtN", "space_group": "P4/mmm", "property": "Bader charges", "method": {"name": "r²SCAN, with Bader's analysis of the density", "program": "our DFT code", "known_error": "In our tests on over 100 crystals, our DFT code's and VASP's mean charges of an element differed by 0.01 e in the median, and by about 0.3 e at most, in perchlorates, where our DFT code's match a calculation with all the electrons."}, "notes": ["A Bader charge is not an oxidation state: in a salt it's usually smaller, and in an alloy it also counts how the atoms share the space.", "Our own script averages the atoms' charges, and gives any maximum of the density on a bond between two like atoms of a non-metal or metalloid to those atoms.", "Electrons between the atoms, as in an electride, count as an atom's unless the density has a maximum there.", "The values leave out spin–orbit coupling.", "The remaining notes are on the crystal's structure and ground state.", "r²SCAN can give a metal moments that are too large, or that the real one lacks, and can choose the wrong order."], "structure": {"cell": {"a": 3.88, "c": 3.931}, "sites": [["Cr", "1a", 0, 0, 0], ["Fe", "2e", 0, 0.5, 0.5], ["Pt", "1c", 0.5, 0.5, 0], ["N", "1b", 0, 0, 0.5]], "relaxed_in": "r²SCAN", "starting_structure": "a calculated one from the Alexandria database"}, "values": {"mean_charges_e": {"Cr": 1.15, "Fe": 0.88, "Pt": -1.34, "N": -1.58}, "mean_basin_volumes_Å3": {"Cr": 9.4, "Fe": 9.8, "Pt": 21.4, "N": 8.8}}, "ground_state": {"method": "r²SCAN", "program": "our DFT code", "energy_above_hull_meV_per_atom": 180, "magnetic_order": "ferrimagnetic"}, "run_times": {"this_property": ["Our DFT code, r²SCAN single point with Bader charges (5 atoms, 1,458 k-points, spin-polarised): 44 s on 4 vCPUs (AMD EPYC)."]}}